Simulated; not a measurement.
{"formula": "Na2Mg2BiP", "space_group": "P4mm", "property": "refractive index and optical absorption", "method": {"name": "r²SCAN with spin–orbit coupling, by independent particles, with the shift that would give HSE06's gap without the coupling, and without excitons, local fields or phonons", "program": "dft", "known_error": "In our tests it missed 15 measured gaps of compounds of Tl, Pb or Bi by 0.4 eV on average, mostly too low, and eight refractive indices were 4% too high."}, "notes": ["Each transition is smeared by 0.1 eV, which limits how well an onset is placed.", "The remaining notes are on the crystal's structure and ground state.", "The ground state's two gaps alone don't show whether spin–orbit coupling has inverted the bands.", "Without spin–orbit coupling, the gap in r²SCAN of a compound of Pb, Bi or Po can be far wider than the real one, as it is in PbTe and Bi₂Te₃.", "With spin–orbit coupling a gap in r²SCAN is usually too narrow, unless the bands are inverted, so it needn't be nearer the real one than the gap without."], "caution": "Some of these results are doubtful; see the notes after them.", "structure": {"cell": {"a": 4.505, "c": 7.382}, "sites": [["Na", "1a", 0, 0, 0], ["Na", "1b", 0.5, 0.5, 0.2686], ["Mg", "2c", 0.5, 0, 0.6664], ["Bi", "1a", 0, 0, 0.4188], ["P", "1b", 0.5, 0.5, 0.8578]], "relaxed_in": "r²SCAN", "starting_structure": "a calculated one from the Open Quantum Materials Database"}, "values": {"refractive_index_at_long_wavelengths": 2.95, "electronic_permittivity": 8.69, "refractive_index_at_589_nm": 3.45, "refractive_index_at_589_nm_by_polarisation": {"across c": 3.51, "along c": 3.31}, "birefringence_at_long_wavelengths": 0.085, "birefringence_at_589_nm": 0.2, "abbe_number": null, "onset_of_direct_absorption_at_1_per_μm_eV": 1.15, "onset_above_band_gap_eV": 0.6, "onset_of_direct_absorption_at_10_per_μm_eV": 2.25, "direct_absorption_at_589_nm_per_μm": 7.5, "efficiency_of_an_ideal_solar_cell_0.5_μm_thick_by_direct_absorption_percent": 12.6}, "ground_state": {"method": "r²SCAN", "program": "dft", "energy_above_hull_meV_per_atom": 46, "magnetic_order": "none"}, "notes_on_the_results": {"notes": ["Every transition is moved up by 0.04 eV, which without the coupling would make the least direct gap 0.98 eV, as in HSE06. The coupling narrows r²SCAN's least direct gap by 0.42 eV, to 0.52 eV, which the shift makes 0.56 eV. It narrows r²SCAN's band gap by 0.37 eV, and the same change turns the 0.92 eV in HSE06 into 0.55 eV.", "Direct absorption that is under 1 per μm, but can still matter in a thick piece, begins at the least direct gap of 0.56 eV.", "Some polarisation reaches 1 per μm at 0.86 eV, and at 1.20 eV all of them do, a spread of 0.34 eV. By axis, it is first reached at 0.86 eV across c and 1.20 eV along c.", "Up to 8 eV, the mean ε₂, smoothed by 0.1 eV, has a peak of 14 at 3.7 eV.", "Light of 589 nm lies above the direct gap, so the index there is the real part of a complex one, which we haven't tested and which can change fast with the wavelength. The mean index rises by 0.3487 from 656 to 486 nm, for an Abbe number of 7.0, which doesn't count, since the crystal absorbs at or near those wavelengths.", "Sunlight (AM1.5G) offers 65.0 mA/cm² above the band gap of 0.55 eV, of which a film 500 nm thick on a mirror, with no reflection at its front, absorbs 49.4. With only the radiative loss of a perfect absorber with that gap, a film's efficiency would be 12.6%.", "Without the coupling, by the same functional and shift, absorption would reach 1 per μm at 1.12 eV, which is 0.20 eV above its band gap of 0.92 eV; the spread between polarisations would be 0.62 eV; at 589 nm the absorption would be 5.4 per μm and the index 3.45; a film's efficiency would be 22.4%.", "The coupling could be strong enough here to have inverted the bands, which this crystal's symmetry wouldn't show. If it has, this isn't an ordinary insulator's spectrum."]}, "run_times": {"this_property": ["r²SCAN single point (6 atoms, 75 k-points): 6 s on 4 vCPUs (Intel Xeon).", "HSE06 single point with band energies (6 atoms, 108 k-points, bands at 4 k-points): 12 s on 16 vCPUs (Intel Xeon).", "r²SCAN+SOC single point with band energies (6 atoms, 100 k-points, with a search for the band edges over many further k-points): 13 s on 16 vCPUs (Intel Xeon).", "r²SCAN+SOC ground state and band symmetries (6 atoms, 144 k-points): 20 s on 16 vCPUs (Intel Xeon).", "r²SCAN+SOC single point with independent-particle optics (6 atoms, 256 k-points, 16,384-point k-mesh for the optics, 114 bands): 3.5 min on 16 vCPUs (AMD EPYC).", "r²SCAN single point with independent-particle optics (6 atoms, 256 k-points, 16,384-point k-mesh for the optics, 57 bands): 86 s on 16 vCPUs (Intel Xeon).", "r²SCAN single point with independent-particle optics (6 atoms, 216 k-points, 57 bands, k·p interpolation between the k-points): 37 s on 4 vCPUs (Intel Xeon).", "Together these used 95 vCPU-minutes."]}}